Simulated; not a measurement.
{"formula": "InAs", "space_group": "F-43m", "property": "the electronic and static permittivities, Born charges and optical vibrations at Γ", "method": {"name": "the dielectric response, starting from the crystal as relaxed in r²SCAN+D4", "program": "our DFT code", "as_run": ["Our DFT code calculated the response to a field by perturbation theory in r²SCAN, and the vibrations at Γ from displacements in r²SCAN+D4, for the relaxed crystal."], "in_general": "Perturbation theory gives the electronic permittivity and, except in most magnets, the Born charges. Where it can't take the ground state's functional, another stands in. Harmonic vibrations give the ions' part. Against measurements, r²SCAN's electronic permittivity was typically 5% off (HSE06's 2%), at worst 31% high or 66% low, and the top frequency 3%. Across 120 crystals, r²SCAN's static permittivity was typically 4% off below 20, and 21% above. Our DFT code gives the electrons' response and force constants. A repeat uses VASP. Our own scripts take slopes where runs give only forces or Berry phases, impose symmetry and sum rules, find the modes, and apply Gonze and Lee's formulas.", "caveats": ["In our tests r²SCAN's ε∞ was 7% above measurement in GaAs, but 29% in Cu₂O, whose band edge has d states."]}, "notes": ["Our DFT code calculated the response to a field by perturbation theory in r²SCAN, and the vibrations at Γ from displacements in r²SCAN+D4, for the relaxed crystal."], "caution": "Some of these results are doubtful; see the notes after them.", "structure": {"cell": {"a": 6.088}, "sites": [["In", "4a", 0, 0, 0], ["As", "4c", 0.25, 0.25, 0.25]], "relaxed_in": "r²SCAN+D4", "starting_structure": "a measured one from the Crystallography Open Database"}, "values": {"electronic_permittivity": null, "static_permittivity": null, "refractive_index": null, "birefringence": null, "lowest_optical_vibration_at_Γ_in_cm⁻¹": null, "highest_vibration_at_Γ_without_the_longitudinal_shift_in_cm⁻¹": null, "highest_vibration_at_Γ_with_the_longitudinal_shift_in_cm⁻¹": null}, "notes_on_the_results": {"notes": ["This tool's values are printed only as calculated, and are too unsure to count as results. In r²SCAN+D4 the least direct gap is only 0.14 eV, which is under the limit that we set for relying on the response to a field.", "Electronic permittivity ε∞, with the ions held: 13.98. Well below the gap and above the vibrations, the mean gives a refractive index of 3.740. In r²SCAN, whose gaps are usually too narrow, the least direct gap is only 0.14 eV, so the index and the figures that follow from it may be too large. In our tests r²SCAN's ε∞ was 7% above measurement in GaAs, but 29% in Cu₂O, whose band edge has d states.", "Born charges in e, as means over directions: In +2.60, As −2.60.", "Static permittivity, with the ions free and the cell held: 16.8. The ions' part comes from the vibration at 213 cm⁻¹, whose kinetic energy is 61% As and 39% In.", "Optical vibrations at Γ, without the longitudinal shift, in cm⁻¹: 213* (×3). Those marked * are infrared-active. With the field that a long polar wave brings, the highest frequency in any direction is 234 cm⁻¹."], "on_the_method": {"caveats": ["This tool's values are printed only as calculated, and are too unsure to count as results.", "In r²SCAN, whose gaps are usually too narrow, the least direct gap is only 0.14 eV, so the index and the figures that follow from it may be too large."]}}, "run_times": {"this_calculation": ["Our DFT code, r²SCAN+D4 finite-difference Γ-point phonons with their ground state (2 atoms, 9×9×9 k-mesh): 8 s on 4 vCPUs (Intel Xeon).", "Our DFT code, r²SCAN DFPT permittivity and Born charges with their ground state (2 atoms, 9×9×9 k-mesh, 12×12×12 non-uniform k-mesh for the field's response in a reduced basis): 63 s on 4 vCPUs (Intel Xeon).", "Together these used 4.7 vCPU-minutes."]}}